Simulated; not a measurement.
{"material": "amorphous Fe₇₂P₁₂B₁₁W₅", "nominal_atomic_percent": {"B": 11.0, "Fe": 72.0, "P": 12.0, "W": 5.0}, "how_its_cells_were_made": "The learned potential PET-OMat-S 1.0 cooled 4 melts of about 100 atoms (starting temperature 2300 to 2600 K) at 63 to 72 K/ps, with its pressure corrected to DFT's, to 45% of their starting temperature, and then to 300 K in a few ps. VASP, in r²SCAN at one k-point, with collinear spin from a ferromagnetic start, then relaxed each glass's atoms and volume at 0 K. So fast a quench leaves more disorder than a real glass has, and the composition may really crystallise or unmix.", "cell": "Number 3 of 4. One cell's values scatter about the glass's.", "atoms_in_the_cell": {"B": 11, "Fe": 70, "P": 11, "W": 5}, "structure": {"method": "A learned potential's quench, relaxed in r²SCAN by VASP.", "cubic_cell_side_angstrom": 10.338, "positions_angstrom": {"B": [[1.6, 0.19, 9.11], [9.08, 7.71, 2.89], [3.06, 0.36, 10.08], [2.4, 4.66, 8.8], [0.72, 9.98, 2.67], [6.37, 4.49, 3.65], [6.3, 6.24, 7.66], [7.38, 1.63, 6.14], [5.51, 4.51, 7.33], [9.43, 4.07, 7.56], [2.98, 2.33, 5.8]], "Fe": [[7.38, 7.73, 9.05], [4.46, 8.46, 4.83], [4.55, 9.86, 2.96], [4.88, 4.03, 5.23], [0.25, 3.69, 1.03], [2.5, 0.11, 1.88], [7.74, 7.6, 1.22], [9.15, 4.78, 5.46], [6.36, 5.21, 1.59], [0.73, 3.29, 8.84], [2.03, 9.1, 4.19], [4.41, 5.29, 9.04], [7.27, 8.99, 3.55], [6.68, 2.34, 0.8], [0.46, 10.05, 0.47], [2.75, 6.59, 4.96], [3.26, 9.76, 8.2], [6.8, 5.43, 5.65], [6.05, 0.26, 5.04], [0.87, 3.08, 6.13], [8.39, 10.18, 5.71], [4.03, 1.7, 4.05], [0.32, 3.72, 3.62], [8.54, 6.25, 7.37], [4.66, 3.6, 2.63], [0.05, 6.5, 3.89], [8.46, 2.97, 9.09], [1.55, 1.81, 0.22], [5.21, 0.57, 9.4], [2.27, 2.65, 2.42], [9.31, 5.37, 9.48], [5.52, 7.71, 2.3], [8.29, 3.62, 2.93], [9.31, 1.96, 7.06], [0.51, 10.25, 6.31], [6.55, 10.13, 1.14], [9.14, 8.97, 7.69], [0.05, 1.53, 2.48], [9.05, 9.54, 1.89], [4.74, 7.83, 8.58], [8.94, 1.57, 0.59], [4.21, 1.6, 1.05], [3.61, 6.65, 0.71], [0.5, 7.55, 6.11], [3.39, 0.18, 5.8], [1.96, 1.5, 7.5], [7.99, 0.97, 3.07], [10.01, 0.71, 8.81], [2.62, 6.78, 7.97], [4.26, 9.1, 0.47], [9.57, 5.81, 1.71], [2.75, 3.99, 0.48], [2.07, 8.52, 9.9], [5.95, 2.9, 8.91], [9.91, 9.28, 4.15], [9.71, 7.88, 10.24], [4.59, 6.37, 6.46], [1.51, 1.25, 4.4], [4.67, 5.83, 3.64], [3.47, 2.61, 9.02], [7.33, 0.7, 8.04], [3.14, 4.23, 6.98], [2.7, 3.86, 4.44], [6.67, 2.63, 4.5], [9.37, 1.92, 4.73], [8.62, 7.46, 5.16], [0.73, 5.27, 7.51], [7.72, 6.11, 3.3], [6.84, 5.17, 9.4], [7.42, 3.54, 6.94]], "P": [[8.39, 9.74, 9.97], [6.26, 7.24, 4.53], [2.65, 8.43, 6.38], [5.84, 1.4, 2.75], [0.3, 7.27, 8.36], [5.8, 7.07, 0.15], [1.12, 5.2, 5.33], [3.29, 7.65, 2.83], [4.94, 3.8, 0.37], [8.27, 4.06, 0.71], [5.24, 9.98, 7.21]], "W": [[2.02, 5.37, 2.5], [1.28, 5.96, 10.23], [5.03, 2.05, 6.74], [6.7, 8.22, 6.62], [1.0, 7.88, 1.95]]}}, "density": {"method": "The volume that VASP's r²SCAN gave after the learned potential's quench.", "known_error": "Against 31 measured amorphous metals it was 3% high on average, and its root-mean-square error in a change was 9%.", "g_per_cm3": 7.95}}